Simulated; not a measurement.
{"formula": "RbK2RhCl6", "space_group": "Pmmn", "property": "relaxed structure and formation energy", "method": {"name": "r²SCAN+rVV10", "program": "dft"}, "notes": ["A learned potential took the relaxation's first steps, and DFT finished it. No distortion of lower symmetry was looked for, except any that an order of spins or orbitals brings, so the crystal may be unstable against one.", "The hull is built from a list of measured and predicted phases of these elements, in the same method. Most of those were relaxed by a learned potential and then loosely by DFT, which in a few left the potential's cell as it was.", "In our tests the cohesive energies of 22 transition metals missed by 0.4 eV per atom on average, and a compound carries its elements' errors in proportion.", "A label such as Cl1 counts that element's sites, in the structure's order.", "The formation energy is relative to bcc Rb, bcc K, fcc Rh and Cl₂ molecules.", "Our list of phases has no other structure of this formula, so none was compared.", "In our tests on compounds of Rh, Ir, Pd, Pt or Au with oxygen or a halogen, the gap in r²SCAN+rVV10 was typically 30 to 50% narrower than HSE06's, which may itself be too wide."], "values": {"formation_energy_eV_per_atom": -1.722, "energy_above_hull_meV_per_atom": 66, "cohesive_energy_eV_per_atom": 3.36, "band_gap_eV": 2.02, "gap_is_direct": true, "least_direct_gap_eV": 2.02, "density_g_per_cm3": 2.57, "volume_Å3_per_atom": 30.94, "magnetic_order": "none", "dimensions_of_bonding": 3, "is_polar": false, "nearest_neighbours_Å": {"Rh–Cl": 2.34, "K–Cl": 3.09, "Rb–Cl": 3.13}, "neighbours": {"Rb": "6 Cl (2 at 3.13, 2 at 3.15 and 2 at 3.22 Å)", "K": "9 Cl at 3.09 to 3.73 Å", "Rh": "6 Cl (4 at 2.34 and 2 at 2.36 Å) [RhCl₆ octahedron]", "Cl1": "1 Rh at 2.34 Å, 3 K (1 at 3.09 and 2 at 3.44 Å) and 1 Rb at 3.15 Å", "Cl2": "1 Rh at 2.34 Å, 1 Rb at 3.13 Å and 2 K at 3.28 Å", "Cl3": "1 Rh at 2.36 Å, 4 K (2 at 3.22 and 2 at 3.73 Å) and 1 Rb at 3.22 Å"}, "lowest_mixture_of_other_formulas": [{"formula": "K3RhCl6", "space_group": "P2_1/c", "share_of_atoms": 0.667, "formation_energy_eV_per_atom": -1.784, "structure_is_from": "the Materials Project"}, {"formula": "Rb3RhCl6", "space_group": "P2_1/c", "share_of_atoms": 0.333, "formation_energy_eV_per_atom": -1.797, "structure_is_by_analogy": true}], "energy_above_that_mixture_meV_per_atom": 66}, "structure": {"origin_choice": 2, "cell": {"a": 6.871, "b": 10.473, "c": 8.598}, "sites": [["Rb", "2a", 0.25, 0.25, 0.1723], ["K", "4e", 0.25, 0.0465, 0.6663], ["Rh", "2b", 0.25, 0.75, 0.3197], ["Cl", "4e", 0.25, 0.5261, 0.3176], ["Cl", "4f", 0.5066, 0.25, 0.8709], ["Cl", "4f", 0.5139, 0.25, 0.4815]], "relaxed_in": "r²SCAN+rVV10", "before_relaxation": {"source": "a calculated one from the Alexandria database", "space_group": "Pmmn", "origin_choice": 2, "cell": {"a": 7.039, "b": 10.752, "c": 8.714}, "sites": [["Rb", "2a", 0.25, 0.25, 0.1738], ["K", "4e", 0.25, 0.0518, 0.6641], ["Rh", "2b", 0.25, 0.75, 0.3177], ["Cl", "4e", 0.25, 0.5293, 0.3157], ["Cl", "4f", 0.5087, 0.25, 0.8716], ["Cl", "4f", 0.517, 0.25, 0.4845]]}}, "notes_on_the_results": {"notes": ["No moments survive from a start with parallel spins.", "The band gap is direct, at the zone-boundary point k = (0.5, 0, 0.5). The valence bands are as high at Γ, to within 0.01 eV. Here k is in the reciprocal axes of the conventional cell."], "on_the_method": {"known_error": "On compounds with a large volume per atom in our tests, it missed measured formation enthalpies by 0.06 eV per atom and volumes by 1.7% on average. Its competing phases and elements may have used any of our builds. Put on one zero, their energies agreed within 0.13 meV per atom in nine of ten, but about one magnetic run in fifty ended in another state."}}, "run_times": {"relaxation_and_ground_state": ["The learned potential PET-MAD, first guess at the structure, which DFT may not use (20 atoms): 17 s on 4 vCPUs (Intel Xeon).", "r²SCAN+rVV10 single point (20 atoms, 16 k-points, spin-polarised): 43 s on 4 vCPUs (Intel Xeon).", "r²SCAN+rVV10 single point (20 atoms, 72 k-points): 14 s on 16 vCPUs (Intel Xeon).", "r²SCAN+rVV10 relaxation (20 atoms, 16 k-points, 5 steps): 18 s on 16 vCPUs (Intel Xeon).", "r²SCAN+rVV10 single point with band energies, 2 runs (20 atoms, 16 k-points): 17 s (bands at 38 k-points) and 19 s (bands at 32 k-points) on 16 vCPUs (Intel Xeon).", "Together these used 22 vCPU-minutes."]}}